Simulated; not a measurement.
{"formula": "LaNi3In2", "space_group": "P-62m", "property": "relaxed structure and formation energy", "method": {"name": "r²SCAN", "program": "dft", "known_error": "On magnetic metals in our tests, it missed measured formation enthalpies by 0.08 eV per atom and volumes by 2% on average. Its competing phases and elements may have used any of our builds. Put on one zero, their energies agreed within 0.13 meV per atom in nine of ten, but about one magnetic run in fifty ended in another state."}, "notes": ["A learned potential took the relaxation's first steps, and DFT finished it. No distortion of lower symmetry was looked for, except any that an order of spins or orbitals brings, so the crystal may be unstable against one.", "The hull is built from a list of measured and predicted phases of these elements, in the same method. Most of those were relaxed by a learned potential and then loosely by DFT, which in a few left the potential's cell as it was.", "In our tests the cohesive energies of 22 transition metals missed by 0.4 eV per atom on average, and a compound carries its elements' errors in proportion.", "The states at the Fermi level are averaged over about 0.1 eV.", "A label such as La1 counts that element's sites, in the structure's order.", "The formation energy is relative to double hcp La, ferromagnetic fcc Ni and tetragonal In.", "Our list of phases has no other structure of this formula, so none was compared.", "The relaxed crystal is itself among the listed phases, one from the Materials Project."], "caution": "Some of these results are doubtful; see the notes after them.", "structure": {"cell": {"a": 9.35, "c": 4.288}, "sites": [["La", "1a", 0, 0, 0], ["La", "2d", "1/3", "2/3", 0.5], ["Ni", "3g", 0.2996, 0, 0.5], ["Ni", "6j", 0.1666, 0.3541, 0], ["In", "3f", 0.5011, 0, 0], ["In", "3g", 0.728, 0, 0.5]], "relaxed_in": "r²SCAN", "before_relaxation": {"source": "a calculated one from the Materials Project", "space_group": "P-62m", "cell": {"a": 9.376, "c": 4.344}, "sites": [["La", "1a", 0, 0, 0], ["La", "2d", "1/3", "2/3", 0.5], ["Ni", "3g", 0.2939, 0, 0.5], ["Ni", "6j", 0.1736, 0.3554, 0], ["In", "3f", 0.4944, 0, 0], ["In", "3g", 0.7234, 0, 0.5]]}}, "values": {"formation_energy_eV_per_atom": -0.338, "energy_above_hull_meV_per_atom": 39, "cohesive_energy_eV_per_atom": 4.12, "band_gap_eV": 0.0, "states_at_fermi_level_per_eV_per_atom": 0.82, "unenhanced_sommerfeld_coefficient_mJ_per_K2_per_mol_of_atoms": 1.93, "density_g_per_cm3": 8.36, "volume_Å3_per_atom": 18.04, "magnetic_order": "ferromagnetic", "kind_of_order_is_decided_in_this_method": false, "net_moment_μB_per_formula_unit": 0.46, "dimensions_of_bonding": 3, "is_polar": false, "nearest_neighbours_Å": {"Ni–In": 2.54, "Ni–Ni": 2.55, "La–Ni": 2.87}, "neighbours": {"La1": "6 Ni at 2.87 Å and 6 In at 3.33 Å", "La2": "9 Ni (3 at 3.29 and 6 at 3.32 Å) and 9 In (3 at 3.44 and 6 at 3.45 Å)", "Ni1": "4 Ni at 2.55 Å, 4 In (2 at 2.68 and 2 at 2.85 Å) and 2 La at 3.29 Å", "Ni2": "4 In (1 at 2.54, 2 at 2.63 and 1 at 2.70 Å), 4 Ni (2 at 2.55, 1 at 2.70 and 1 at 3.04 Å) and 3 La (1 at 2.87 and 2 at 3.32 Å)", "In1": "6 Ni (2 at 2.54, 2 at 2.70 and 2 at 2.85 Å), 2 In at 3.02 Å and 4 La at 3.45 Å", "In2": "6 Ni (4 at 2.63 and 2 at 2.68 Å), 2 In at 3.02 Å and 4 La (2 at 3.33 and 2 at 3.44 Å)"}, "lowest_mixture_of_other_formulas": [{"formula": "LaNi2In2", "space_group": "C2/m", "share_of_atoms": 0.714, "formation_energy_eV_per_atom": -0.449, "structure_is_from": "Alexandria"}, {"formula": "LaNi9In2", "space_group": "P4/mbm", "share_of_atoms": 0.286, "formation_energy_eV_per_atom": -0.195, "structure_is_from": "the Materials Project"}], "energy_above_that_mixture_meV_per_atom": 39}, "notes_on_the_results": {"notes": ["The magnetic order is undecided, since the lowest states are too close to rank with confidence. DFT often gives a metal weak moments that the real one lacks, so this one's may not be real."]}, "run_times": {"relaxation_and_ground_state": ["The learned potential PET-OMat, first guess at the structure, which DFT may not use (18 atoms): 13 s on 4 vCPUs (AMD EPYC).", "r²SCAN single point, 3 runs (18 atoms): from 36 s (128 k-points, light settings) to 1.7 min (54 k-points, spin-polarised) on 4 vCPUs (Intel Xeon), summing to 3.6 min.", "r²SCAN single point, 10 runs: from 18 s (18 atoms, 128 k-points, spin-polarised, light settings) to 9.4 min (36 atoms, 216 k-points, spin-polarised) on 16 vCPUs, summing to 27 min.", "r²SCAN relaxation, 2 runs (18 atoms, spin-polarised): 1.7 min (144 k-points, 5 steps) and 2.0 min (432 k-points, 4 steps) on 16 vCPUs (Intel Xeon).", "r²SCAN single point with band energies (18 atoms, 432 k-points, bands at 88 k-points, spin-polarised): 89 s on 16 vCPUs (Intel Xeon).", "Together these used 8.8 vCPU-hours."]}}